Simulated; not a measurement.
{"formula": "CoNi3Ge4", "space_group": "Pm", "property": "optical response and colour of a metal", "method": {"name": "r²SCAN", "program": "dft", "known_error": "In our tests on 21 metals, its reflectance near 633 nm missed the measured one by 4 percentage points in the median, but by 19 to 28 in copper, TiN and AuAl₂, and in an earlier test by 38 in VN."}, "notes": ["The spectrum is that of independent particles, without local fields or spin–orbit coupling. The free electrons' damping isn't calculated, but taken as 0.1 eV. The transitions between bands are smeared by 0.1 eV, and their lifetimes, which would smooth peaks and dips, are left out.", "A reflectance is a flat surface's at normal incidence, and the colour is that of its mirror reflection in daylight. They and ε are means over polarisations. The film is free-standing and has that mean ε, and the sunlight is AM1.5G. The sphere is far smaller than the wavelength, and a value for a range is a mean over photon energy.", "The lowest plasmon is taken as the first energy at which ε₁ rises through zero with an ε₂ under 2, or under 5 if that zero is sharp. The strongest peak of energy loss can lie far higher. Over 8 eV ε₁ often grazes zero, so the plasmon can be many eV wide, and another zero could have counted. Its energy hasn't been tested against measurement."], "structure": {"cell": {"a": 5.303, "b": 3.386, "c": 5.86, "beta": 90.09}, "sites": [["Co", "1a", 0, 0, 0], ["Ni", "1a", 0.4982, 0, 0.1134], ["Ni", "1b", 0.0081, 0.5, 0.6137], ["Ni", "1b", 0.5075, 0.5, 0.5006], ["Ge", "1a", 0.311, 0, 0.7266], ["Ge", "1a", 0.8167, 0, 0.385], ["Ge", "1b", 0.1902, 0.5, 0.2216], ["Ge", "1b", 0.7014, 0.5, 0.8927]], "relaxed_in": "r²SCAN", "starting_structure": "a guess, made by putting other elements into another crystal's structure, and relaxing or resizing it with learned potentials"}, "values": {"unscreened_plasma_energy_of_free_electrons_eV": 3.9, "least_unscreened_plasma_energy_over_polarisations_eV": 2.76, "polarisation_of_plasmon_and_onset": "in the direction in which the crystal conducts best", "lowest_plasmon_eV": 19.1, "interband_onset_eV": null, "reflectance_percent": {"450 nm": 47, "550 nm": 52, "633 nm": 54, "650 nm": 54}, "permittivity_at_633_nm": {"ε1": 5.4, "ε2": 23}, "interband_ε2": {"0.5 eV": 30, "0.75 eV": 20, "1 eV": 22, "1.25 eV": 24, "1.5 eV": 26, "2 eV": 23, "3 eV": 16, "5 eV": 14}, "colour_CIELAB": {"L*": 77, "a*": 0, "b*": 5, "C*": 5}, "sunlight_absorbed_by_an_opaque_piece_percent": 47, "daylight_through_a_10_nm_film_percent": 21, "width_of_hyperbolic_range_eV": 0.0, "absorption_of_a_small_sphere_in_water_um2_per_um3": {"400 to 700 nm": 12, "700 to 1350 nm": 4.2}, "mean_interband_ε2_from_800_to_2500_nm": 23}, "ground_state": {"method": "r²SCAN", "program": "dft", "energy_above_hull_meV_per_atom": 0, "magnetic_order": "none"}, "notes_on_the_results": {"notes": ["The free electrons' plasma energy is 3.90 eV (4.6 along b, 4.1 along a and 2.8 along c). The plasmon is given for light polarised in the direction in which the crystal conducts best. That polarisation's ε₁ first rises through zero at 0.91 eV, but with an ε₂ of 31 that is too damped to count as a plasmon. The lowest zero that is sharp, or has little loss, is the plasmon at 19.10 eV.", "Up to 8 eV, the mean ε₂ of the transitions between bands has local peaks of 26 at 1.6 eV and 18 at 4.4 eV. For light polarised in the direction in which the crystal conducts best, the ε₂ of the transitions between bands is already over 1 at 0.3 eV, the lowest energy that is looked at, so no onset is given. A clear window, in which it stays under 1 just above the plasmon, is looked for only where the plasmon lies under 5 eV.", "At 633 nm, depending on the polarisation, the reflectance runs from 50 to 57%, a contrast of 6 points by the unrounded values.", "The absorption of a small sphere of it in water has no strong, clear peak between 0.5 and 5 eV, but rises to 38 μm² per μm³ by 5 eV. The sphere's plasmon needs ε₁ near −3.5 and a small ε₂.", "From 4.16 eV to 4.66 eV, ε₁ is negative for one polarisation and positive for another, and that is the widest of several such stretches. But to count as hyperbolic it has to be larger in size than ε₂ in both, and no such range is 0.05 eV wide. Within that stretch it comes nearest at 4.48 eV, where ε is −1.9 + 16i along b and 2.1 + 17i along a."]}, "run_times": {"this_property": ["r²SCAN single point with independent-particle optics (8 atoms, 540 k-points, 270-point k-mesh for the optics, 119 bands, k·p interpolation between the k-points): 2.3 min on 4 vCPUs (AMD EPYC)."]}}